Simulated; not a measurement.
{"formula": "Mg2Rh3In", "space_group": "P4/mmm", "property": "relaxed structure and formation energy", "method": {"name": "r²SCAN", "program": "dft", "known_error": "On alloys and other crystals with few anions or none in our tests, it missed measured formation enthalpies by 0.05 eV per atom and volumes by 1.5% on average. Its competing phases and elements may have used any of our builds. Put on one zero, their energies agreed within 0.13 meV per atom in nine of ten, but about one magnetic run in fifty ended in another state."}, "notes": ["A learned potential took the relaxation's first steps, and DFT finished it. No distortion of lower symmetry was looked for, except any that an order of spins or orbitals brings, so the crystal may be unstable against one.", "The hull is built from a list of measured and predicted phases of these elements, in the same method. Most of those were relaxed by a learned potential and then loosely by DFT, which in a few left the potential's cell as it was.", "In our tests the cohesive energies of 22 transition metals missed by 0.4 eV per atom on average, and a compound carries its elements' errors in proportion.", "The states at the Fermi level are averaged over about 0.1 eV.", "A label such as Rh1 counts that element's sites, in the structure's order.", "The formation energy is relative to hcp Mg, fcc Rh and tetragonal In."], "values": {"formation_energy_eV_per_atom": -0.528, "energy_above_hull_meV_per_atom": 29, "cohesive_energy_eV_per_atom": 4.22, "band_gap_eV": 0.0, "states_at_fermi_level_per_eV_per_atom": 0.39, "unenhanced_sommerfeld_coefficient_mJ_per_K2_per_mol_of_atoms": 0.91, "density_g_per_cm3": 8.52, "volume_Å3_per_atom": 15.33, "magnetic_order": "none", "dimensions_of_bonding": 3, "is_polar": false, "nearest_neighbours_Å": {"Mg–Rh": 2.69, "Rh–In": 2.74}, "neighbours": {"Mg": "8 Rh (4 at 2.69 and 4 at 2.71 Å), 5 Mg (1 at 3.03 and 4 at 3.14 Å) and 1 In at 3.16 Å", "Rh1": "8 Mg at 2.69 Å and 6 Rh (2 at 3.07 and 4 at 3.14 Å)", "Rh2": "4 Mg at 2.71 Å, 4 In at 2.74 Å and 6 Rh (1 at 3.07, 4 at 3.14 and 1 at 3.20 Å)", "In": "8 Rh at 2.74 Å, 4 In at 3.14 Å and 2 Mg at 3.16 Å"}, "lowest_mixture_of_other_formulas": [{"formula": "Mg5Rh6In", "space_group": "Immm", "share_of_atoms": 0.5, "formation_energy_eV_per_atom": -0.512, "structure_is_from": "Alexandria"}, {"formula": "MgRh2In", "space_group": "Fm-3m", "share_of_atoms": 0.5, "formation_energy_eV_per_atom": -0.602, "structure_is_from": "the Materials Project"}], "energy_above_that_mixture_meV_per_atom": 29}, "structure": {"cell": {"a": 3.138, "c": 9.338}, "sites": [["Mg", "2g", 0, 0, 0.162], ["Rh", "1c", 0.5, 0.5, 0], ["Rh", "2h", 0.5, 0.5, 0.3288], ["In", "1b", 0, 0, 0.5]], "relaxed_in": "r²SCAN", "before_relaxation": {"source": "a calculated one from the Alexandria database", "space_group": "P4/mmm", "cell": {"a": 3.175, "c": 9.389}, "sites": [["Mg", "2g", 0, 0, 0.1607], ["Rh", "1c", 0.5, 0.5, 0], ["Rh", "2h", 0.5, 0.5, 0.328], ["In", "1b", 0, 0, 0.5]]}}, "notes_on_the_results": {"notes": ["Another structure of this formula, one from Alexandria in space group Cmmm, lies 20 meV per atom below the crystal. That structure has a formation energy of −0.548 eV per atom and 15.4 Å³ per atom, and is listed with 6 atoms in its primitive cell. On its own mesh of k-points, that structure's gap is zero in r²SCAN.", "No lower state came from starting with parallel spins."]}, "run_times": {"relaxation_and_ground_state": ["The learned potential PET-MAD, first guess at the structure, which DFT may not use (6 atoms): 7 s on 4 vCPUs (AMD EPYC).", "r²SCAN single point, 5 runs (6 atoms): from 9 s (384 k-points, light settings) to 15 s (968 k-points) on 4 vCPUs (Intel Xeon), summing to 56 s.", "r²SCAN relaxation (6 atoms, 392 k-points, 5 steps): 17 s on 4 vCPUs (Intel Xeon).", "r²SCAN single point with band energies (6 atoms, 486 k-points, bands at 234 k-points): 23 s on 4 vCPUs (Intel Xeon).", "Together these used 6.9 vCPU-minutes."]}}